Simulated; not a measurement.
{"formula": "C11H12ClFN2O2", "space_group": "P-1", "property": "refractive index and optical absorption", "method": {"name": "r²SCAN+rVV10 by independent particles, moved to HSE06's gap, without excitons, local fields, phonons or spin–orbit coupling", "program": "dft", "known_error": "In our tests on three crystals of molecules or rare-gas atoms the refractive index was 6 to 9% too high, partly because their relaxed cells are denser than the measured ones."}, "notes": ["Local fields, which are strong in a molecule or a molecular ion, would lower the index most along its bonds, and can halve the birefringence, though they hardly changed a carbonate's.", "The onsets rest on HSE06's gap, which is too narrow in such crystals, and leave out excitons, which lower a real edge and so take back much of that error, or reverse it. In our two tests, that gap lay 0.3 and 0.4 eV above the measured edge of absorption.", "Coordinates of k are in the reciprocal axes of the conventional cell.", "The remaining notes are on the crystal's structure and ground state.", "In a crystal of molecules, the gap in r²SCAN+rVV10 was typically 35 to 45% narrower than by G₀W₀ in our tests."], "values": {"refractive_index_at_long_wavelengths": 1.74, "electronic_permittivity": 3.02, "refractive_index_at_589_nm": 1.78, "refractive_index_at_589_nm_by_polarisation": {"at 26° from a": 1.54, "at 15° from c": 1.78, "at 42° from b": 1.99}, "birefringence_at_long_wavelengths": 0.404, "birefringence_at_589_nm": 0.453, "abbe_number": 23, "onset_of_direct_absorption_at_1_per_μm_eV": 3.92, "onset_above_band_gap_eV": 0.02, "onset_of_direct_absorption_at_10_per_μm_eV": 4.08, "direct_absorption_at_589_nm_per_μm": 0, "efficiency_of_an_ideal_solar_cell_0.5_μm_thick_by_direct_absorption_percent": 0.1}, "structure": {"cell": {"a": 7.153, "b": 7.394, "c": 11.336, "alpha": 72.03, "beta": 84.59, "gamma": 71.76}, "sites": [["C", "2i", 0.0116, 0.1155, 0.1424], ["C", "2i", 0.0201, 0.2396, 0.3254], ["C", "2i", 0.0422, 0.7215, 0.7973], ["C", "2i", 0.0408, 0.6077, 0.617], ["C", "2i", 0.1557, 0.5299, 0.8563], ["C", "2i", 0.1557, 0.4182, 0.6794], ["C", "2i", 0.2129, 0.3769, 0.8011], ["C", "2i", 0.3557, 0.5075, 0.206], ["C", "2i", 0.3978, 0.5203, 0.3304], ["C", "2i", 0.4438, 0.8062, 0.6633], ["C", "2i", 0.4609, 0.2912, 0.2099], ["H", "2i", -0.0013, 0.642, 0.5214], ["H", "2i", 0.044, 0.8314, 0.9522], ["H", "2i", 0.0487, 1.005, 0.8045], ["H", "2i", 0.1715, 0.0503, 0.1389], ["H", "2i", 0.1829, 0.9447, 0.3471], ["H", "2i", 0.189, 0.0314, 0.4717], ["H", "2i", 0.2046, 0.3001, 0.6357], ["H", "2i", 0.1965, 0.5496, 0.1942], ["H", "2i", 0.3616, 0.2111, 0.2], ["H", "2i", 0.409, 0.6162, 0.1335], ["H", "2i", 0.4257, 0.7248, 0.8607], ["H", "2i", 0.4412, 0.6866, 0.5141], ["O", "2i", 0.3408, 0.9768, 0.6209], ["O", "2i", 0.3466, 0.6675, 0.3671], ["N", "2i", 0.1378, 0.0569, 0.3859], ["N", "2i", 0.4932, 0.6645, 0.6004], ["Cl", "2i", 0.3588, 0.1436, 0.883], ["F", "2i", 0.2177, 0.4891, 0.9732]], "relaxed_in": "r²SCAN+rVV10", "starting_structure": "a measured one from the Crystallography Open Database"}, "ground_state": {"method": "r²SCAN+rVV10", "program": "dft", "energy_above_hull_meV_per_atom": 235, "magnetic_order": "none"}, "notes_on_the_results": {"notes": ["Every transition is moved up by 0.88 eV, which makes the least direct gap 3.92 eV, as in HSE06. The band gap in HSE06 is 3.89 eV, and without phonons nothing is absorbed between the two.", "The transition across r²SCAN+rVV10's least direct gap, at the zone-boundary point k = (0.5, 0, 0), is weak: its Kane energy 2|p|²/m is 0.25 eV, as a mean over polarisations. The first transition at that point whose mean Kane energy is 1 eV or more lies 1.08 eV higher.", "Some polarisation reaches 1 per μm at 3.92 eV, and at 4.07 eV all of them do, a spread of 0.15 eV. The first polarisation lies at 43° from b and the last at 32° from c, 86° apart.", "Up to 11 eV, the mean ε₂, smoothed by 0.1 eV, has 7 peaks, of which the lowest in energy and the most prominent are 0.81 at 4.1 eV, 2.7 at 5.2 eV, 3.1 at 6.8 eV and 1.2 at 7.9 eV.", "The remaining notes are on the crystal's structure and ground state.", "Its volume ends 6% smaller than in the measured structure from which it began. The calculation leaves out thermal and zero-point expansion."]}, "run_times": {"this_property": ["HSE06 single point with band energies (58 atoms, 12 k-points, bands at 7 k-points): 33 s on 16 vCPUs (AMD EPYC).", "r²SCAN+rVV10 single point with independent-particle optics (58 atoms, 32 k-points, 227 bands, k·p interpolation between the k-points): 29 s on 16 vCPUs (AMD EPYC).", "r²SCAN+rVV10 single point with independent-particle optics (58 atoms, 32 k-points, 1 k-point for the optics, 80 empty bands): 29 s on 16 vCPUs (AMD EPYC).", "Together these used 24 vCPU-minutes."]}}